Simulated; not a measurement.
{"formula": "C2Cl6", "space_group": "Pnma", "property": "effective masses", "method": {"name": "r²SCAN+rVV10 without spin–orbit coupling or phonons, as the bare bands' conductivity masses, averaged over each edge's carriers at 300 K", "program": "The DFT code and BoltzTraP2 26.3.1"}, "notes": ["A carrier's mass is the harmonic mean over directions.", "The distance to the next band is the least at one k-point, among the states within 0.1 eV of the edge.", "Coordinates of k are in the reciprocal axes of the conventional cell.", "The remaining notes are on the crystal's structure and ground state.", "In a crystal of molecules, the gap in r²SCAN+rVV10 was typically 35 to 45% narrower than by G₀W₀ in our tests."], "caution": "Some of these results are doubtful; see the notes after them.", "structure": {"cell": {"a": 11.107, "b": 9.961, "c": 6.274}, "sites": [["C", "4c", 0.1091, 0.25, 0.2142], ["C", "4c", 0.1428, 0.25, 0.9693], ["Cl", "4c", 0.0086, 0.25, 0.8154], ["Cl", "4c", 0.2422, 0.25, 0.3688], ["Cl", "8d", 0.024, 0.1042, 0.2731], ["Cl", "8d", 0.2283, 0.1048, 0.9087]], "relaxed_in": "r²SCAN+rVV10", "starting_structure": "a measured one from the Crystallography Open Database"}, "values": {"electron_mass_mₑ": 2.4, "electron_masses_by_direction_mₑ": {"along b": 1.3, "along c": 2.9, "along a": 6.4}, "electron_density_of_states_mass_mₑ": 4.0, "effective_density_of_conduction_states_at_300_K_per_cm3": 2e+20, "conduction_bottom_at": "zone-boundary point k = (0.5, 0, 0)", "distance_to_the_next_conduction_band_eV": 0.0, "hole_mass_mₑ": 3.1, "hole_masses_by_direction_mₑ": {"along b": 1.3, "along c": 7.4, "along a": 11}, "hole_density_of_states_mass_mₑ": 4.4, "effective_density_of_valence_states_at_300_K_per_cm3": 2.3e+20, "valence_top_at": "Γ", "distance_to_the_next_valence_band_eV": 0.0}, "ground_state": {"method": "r²SCAN+rVV10", "program": "dft", "energy_above_hull_meV_per_atom": 0, "magnetic_order": "none"}, "notes_on_the_results": {"notes": ["Two bands meet at the conduction bottom, to within 5 meV."], "on_the_method": {"known_error": "We have no test on crystals of molecules or on bands as narrow as its holes', whose masses depend strongly on the functional, and whose real carriers often hop as small polarons."}}, "run_times": {"this_property": ["r²SCAN+rVV10 single point with band energies, 7 runs (32 atoms, 16 k-points): from 6 s (bands at 2 k-points) to 57 s (bands at 320 k-points) on 16 vCPUs, summing to 3.3 min.", "BoltzTraP2, band interpolation and Boltzmann transport (32 atoms, 20 bands, 404 irreducible k-points): 12 s on 4 vCPUs (Intel Xeon).", "Together these used 53 vCPU-minutes."]}}